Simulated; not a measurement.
{"formula": "Ir2NiGe", "space_group": "Fmmm", "property": "Bader charges", "method": {"name": "r²SCAN, with Bader's analysis of the density", "program": "our DFT code", "known_error": "In our tests on over 100 crystals, our DFT code's and VASP's mean charges of an element differed by 0.01 e in the median, and by about 0.3 e at most, in perchlorates, where our DFT code's match a calculation with all the electrons."}, "notes": ["Sites are numbered by element in the order of the structure's list, and are given only where an element's atoms differ by 0.05 e or more.", "A Bader charge is not an oxidation state: in a salt it's usually smaller, and in an alloy it also counts how the atoms share the space.", "Our own script averages the atoms' charges, and gives any maximum of the density on a bond between two like atoms of a non-metal or metalloid to those atoms.", "Electrons between the atoms, as in an electride, count as an atom's unless the density has a maximum there.", "The values leave out spin–orbit coupling."], "structure": {"cell": {"a": 6.98, "b": 7.715, "c": 7.851}, "sites": [["Ir", "8f", 0.25, 0.25, 0.25], ["Ir", "8g", 0.1965, 0, 0], ["Ni", "8h", 0, 0.2919, 0], ["Ge", "8i", 0, 0, 0.269]], "relaxed_in": "r²SCAN", "starting_structure": "a calculated one from the Alexandria database"}, "values": {"mean_charges_e": {"Ir": -0.45, "Ni": 0.21, "Ge": 0.68}, "charges_of_unlike_sites_e": {"Ir1": -0.47, "Ir2": -0.42}, "mean_basin_volumes_Å3": {"Ir": 16.1, "Ni": 9.9, "Ge": 10.7}}, "ground_state": {"method": "r²SCAN", "program": "our DFT code", "energy_above_hull_meV_per_atom": 87, "magnetic_order": "none"}, "notes_on_the_results": {"notes": ["The remaining notes are on the crystal's structure and ground state.", "Spin–orbit coupling takes the ground state's density of states at the Fermi level from 0.66 to 0.51 per eV per atom."]}, "run_times": {"this_property": ["Our DFT code, r²SCAN single point with Bader charges (8 atoms, 784 k-points): 49 s on 4 vCPUs (Intel Xeon)."]}}